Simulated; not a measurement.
{"formula": "Li2GeSeS2", "space_group": "Cmc2_1", "property": "effective masses", "method": {"name": "r²SCAN without spin–orbit coupling or phonons, as the bare bands' conductivity masses, averaged over each edge's carriers at 300 K", "program": "The DFT code and BoltzTraP2 26.3.1", "known_error": "In our tests against HSE06 with spin–orbit coupling, r²SCAN's mean masses were 8% off for the electrons of 12 semiconductors and 13% off for the holes of nine, which were mostly too light."}, "notes": ["A carrier's mass is the harmonic mean over directions.", "The distance to the next band is the least at one k-point, among the states within 0.1 eV of the edge.", "Coordinates of k are in the reciprocal axes of the conventional cell.", "The remaining notes are on the crystal's structure and ground state.", "The gap in r²SCAN is typically 20 to 30% too narrow, by our tests."], "structure": {"cell": {"a": 11.779, "b": 6.89, "c": 6.373}, "sites": [["Li", "8b", 0.1749, 0.147, 0], ["Ge", "4a", 0, 0.3264, 0.4666], ["Se", "4a", 0, 0.3407, 0.8505], ["S", "8b", 0.1569, 0.1846, 0.3755]], "relaxed_in": "r²SCAN", "starting_structure": "a calculated one, made by putting other elements into a structure from the Materials Project or the Crystallography Open Database and relaxing it with the learned potential PET-OMat"}, "values": {"electron_mass_mₑ": 0.8, "electron_masses_by_direction_mₑ": {"along c": 0.64, "along a": 0.82, "along b": 1.0}, "electron_density_of_states_mass_mₑ": 1.9, "effective_density_of_conduction_states_at_300_K_per_cm3": 6.6e+19, "conduction_bottom_at": "near k = (0, 0.66, 0.32)", "distance_to_the_next_conduction_band_eV": 0.16, "hole_mass_mₑ": 0.85, "hole_masses_by_direction_mₑ": {"along c": 0.36, "along b": 2.7, "along a": 2.7}, "hole_density_of_states_mass_mₑ": 1.3, "effective_density_of_valence_states_at_300_K_per_cm3": 3.8e+19, "valence_top_at": "Γ", "distance_to_the_next_valence_band_eV": 0.11}, "ground_state": {"method": "r²SCAN", "program": "dft", "energy_above_hull_meV_per_atom": 0, "magnetic_order": "none"}, "run_times": {"this_property": ["r²SCAN single point with band energies, 2 runs (12 atoms, 36 k-points): 8 s (bands at 1 k-point) and 20 s (bands at 45 k-points) on 4 vCPUs (AMD EPYC).", "r²SCAN single point with band energies, 5 runs (12 atoms, 36 k-points): from 13 s (bands at 235 k-points) to 17 s (bands at 320 k-points) on 16 vCPUs (AMD EPYC), summing to 78 s.", "BoltzTraP2, band interpolation and Boltzmann transport (12 atoms, 6 bands, 749 irreducible k-points): 20 s on 4 vCPUs (Intel Xeon).", "Together these used 24 vCPU-minutes."]}}